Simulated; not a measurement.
{"formula": "SrCPH6I3", "space_group": "Pm", "property": "spin–orbit splittings at the band edges", "method": {"name": "r²SCAN with spin–orbit coupling", "program": "dft", "known_error": "In our tests on 11 semiconductors with no atom heavier than tellurium, r²SCAN's split-off energies were typically 5% under the measured ones (in Carrier and Wei, arXiv:cond-mat/0403409), while its gaps are usually too narrow, and its spin splittings have had only one test against measurement (Sakano et al., arXiv:1205.3005)."}, "notes": ["The bands, and so the gap, were made self-consistent with spin–orbit coupling, with no atom moved.", "Coordinates of k are in the reciprocal axes of the conventional cell.", "The remaining notes are on the crystal's structure and ground state.", "The gap in r²SCAN is typically 20 to 30% too narrow, by our tests.", "With spin–orbit coupling a gap in r²SCAN is usually too narrow, so it needn't be nearer the real one than the gap without."], "structure": {"cell": {"a": 6.52, "b": 6.556, "c": 6.51, "beta": 93.92}, "sites": [["Sr", "1a", 0, 0, 0], ["C", "1b", 0.408, 0.5, 0.5825], ["P", "1b", 0.5967, 0.5, 0.3965], ["H", "1b", 0.4861, 0.5, 0.736], ["H", "1b", 0.5039, 0.5, 0.1968], ["H", "2c", 0.3128, 0.3638, 0.5621], ["H", "2c", 0.7231, 0.327, 0.419], ["I", "1a", 0.011, 0, 0.5025], ["I", "1a", 0.5001, 0, 0.0266], ["I", "1b", 0.9802, 0.5, 0.0019]], "relaxed_in": "r²SCAN", "starting_structure": "a calculated one from the Alexandria database"}, "values": {"r²SCAN_gap_without_the_coupling_eV": 4.14, "r²SCAN_gap_with_the_coupling_eV": 4.01, "valence_top_at": "near k = (0.5, 0.46, −0.5)", "conduction_bottom_at": "Γ", "valence_spin_splitting_meV": 9, "valence_spin_splitting_coefficient_α_eV_Å": 0.11, "conduction_spin_splitting_meV": 0, "conduction_spin_splitting_coefficient_α_eV_Å": 0.07}, "ground_state": {"method": "r²SCAN", "program": "dft", "energy_above_hull_meV_per_atom": 1, "magnetic_order": "none"}, "notes_on_the_results": {"notes": ["Without the coupling, neither edge is a threefold level that lies clear of the other bands, so no split-off energy is given.", "Spins at the valence edge: the band's two branches lie 8.7 meV apart. The edge lies 0.040 Å⁻¹ from the zone-boundary point k = (0.5, 0.5, −0.5), where time reversal makes them meet, and 2.1 meV higher than the band there. Near that point they part by 2αk, with a linear coefficient α of 0.11 eV Å along [0 1 0], 0.05 roughly along [1 0 0], and next to nothing at right angles to both. The spins keep mostly to one axis, roughly along [1 0 0]. Their component along it makes up 100% of their squared length, with each direction of k weighted by its splitting squared. But the spin–orbit field that splits the branches keeps less to one axis than the spins do, since they follow it more fully along some axes than along others. The field's share, which is the largest α² over the sum of α² along α's three principal axes, is 80%, and counts as the overall share. Rashba's pattern makes up 43% of the spins' squared length, with the same weights.", "Spins at the conduction edge: the band's two branches lie within 1 meV of each other. Near Γ they part by 2αk, with a linear coefficient α of 0.07 eV Å roughly along [3 0 1], under 0.05 along [0 1 0], and next to nothing at right angles to both. The spins circle round the point at right angles to k, in Rashba's pattern. Their component along any one axis makes up at most 74% of their squared length, with each direction of k weighted by its splitting squared. Rashba's pattern makes up 93% of the spins' squared length, with the same weights."]}, "run_times": {"this_property": ["r²SCAN+SOC single point with band energies (12 atoms, 36 k-points, with a search for the band edges over many further k-points): 24 s on 16 vCPUs (AMD EPYC)."]}}